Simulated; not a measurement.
{"formula": "Ba8GaN2", "space_group": "C2/m", "property": "relaxed structure and formation energy", "method": {"name": "r²SCAN+rVV10", "program": "dft", "known_error": "On crystals of molecules or chains in our tests, it missed measured formation enthalpies by 0.07 eV per atom and volumes by 3% on average. Its competing phases and elements may have used any of our builds. Put on one zero, their energies agreed within 0.13 meV per atom in nine of ten, but about one magnetic run in fifty ended in another state."}, "notes": ["A learned potential took the relaxation's first steps, and DFT finished it. No distortion of lower symmetry was looked for, except any that an order of spins or orbitals brings, so the crystal may be unstable against one.", "The hull is built from a list of measured and predicted phases of these elements, in the same method. Most of those were relaxed by a learned potential and then loosely by DFT, which in a few left the potential's cell as it was.", "The states at the Fermi level are averaged over about 0.1 eV.", "A label such as Ba1 counts that element's sites, in the structure's order.", "The formation energy is relative to bcc Ba, α-Ga and N₂ molecules.", "Our list of phases has no other structure of this formula, so none was compared."], "caution": "Some of these results are doubtful; see the notes after them.", "values": {"formation_energy_eV_per_atom": -0.358, "energy_above_hull_meV_per_atom": 86, "cohesive_energy_eV_per_atom": 3.12, "band_gap_eV": 0.0, "states_at_fermi_level_per_eV_per_atom": 0.37, "unenhanced_sommerfeld_coefficient_mJ_per_K2_per_mol_of_atoms": 0.87, "density_g_per_cm3": 3.51, "volume_Å3_per_atom": 51.48, "magnetic_order": "antiferromagnetic", "kind_of_order_is_decided_in_this_method": true, "net_moment_μB_per_formula_unit": 0.0, "dimensions_of_bonding": 1, "is_polar": false, "nearest_neighbours_Å": {"Ba–N": 2.43, "Ba–Ga": 3.34}, "neighbours": {"Ba1": "1 N at 2.51 Å and 1 Ga at 3.34 Å (N–Ba–Ga 124°)", "Ba2": "1 N at 2.43 Å", "Ba3": "1 N at 2.52 Å and 1 Ga at 3.34 Å (N–Ba–Ga 89°)", "Ga": "6 Ba at 3.34 Å [octahedron, angles 74 to 106°]", "N": "4 Ba (1 at 2.43, 1 at 2.51 and 2 at 2.52 Å) [NBa₄ tetrahedron, angles 106 to 113°]"}, "lowest_mixture_of_other_formulas": [{"formula": "Ba3N", "space_group": "P6_3/mcm", "share_of_atoms": 0.727, "formation_energy_eV_per_atom": -0.48, "structure_is_from": "the Materials Project"}, {"formula": "Ba3Ga2", "space_group": "C2/c", "share_of_atoms": 0.227, "formation_energy_eV_per_atom": -0.416, "structure_is_by_analogy": true}, {"formula": "Ba", "share_of_atoms": 0.045}], "energy_above_that_mixture_meV_per_atom": 86}, "structure": {"cell": {"a": 15.927, "b": 10.151, "c": 7.028, "beta": 94.64}, "sites": [["Ba", "4i", 0.1813, 0, 0.2751], ["Ba", "4i", 0.3386, 0, 0.7608], ["Ba", "8j", 0.1111, 0.1976, 0.7346], ["Ga", "2a", 0, 0, 0], ["N", "4i", 0.192, 0, 0.6329]], "relaxed_in": "r²SCAN+rVV10", "before_relaxation": {"source": "a calculated one from the Alexandria database", "space_group": "C2/m", "cell": {"a": 16.565, "b": 9.725, "c": 7.527, "beta": 95.09}, "sites": [["Ba", "4i", 0.1712, 0, 0.2897], ["Ba", "4i", 0.3221, 0, 0.7521], ["Ba", "8j", 0.1044, 0.2068, 0.743], ["Ga", "2a", 0, 0, 0], ["N", "4i", 0.1789, 0, 0.6309]]}}, "notes_on_the_results": {"notes": ["The strongest bonds, judged by their lengths, form chains, and the shortest contact between those is Ba–Ba at 4.52 Å.", "DFT often gives a metal weak moments that the real one lacks, so this one's may not be real.", "The Ba–Ba contact of 4.52 Å isn't counted as a bond, but is at most 5% longer than the bonds in Ba metal, so the crystal's bonding may well be three-dimensional after all."]}, "run_times": {"relaxation_and_ground_state": ["The learned potential PET-MAD, first guess at the structure, which DFT may not use (11 atoms): 17 s on 4 vCPUs (AMD EPYC).", "r²SCAN+rVV10 single point (11 atoms, 24 k-points, spin-polarised): 57 s on 4 vCPUs (AMD EPYC).", "r²SCAN+rVV10 single point, 17 runs (light settings): from 7 s (11 atoms, 60 k-points) to 65 s (22 atoms, 32 k-points, spin-polarised) on 16 vCPUs (AMD EPYC), summing to 7.8 min.", "r²SCAN+rVV10 relaxation, 4 runs (spin-polarised): from 32 s (11 atoms, 150 k-points, 2 steps) to 2.5 min (22 atoms, 48 k-points, 10 steps) on 16 vCPUs (AMD EPYC), summing to 5.6 min.", "r²SCAN+rVV10 single point with band energies (22 atoms, 96 k-points, bands at 86 k-points, spin-polarised): 2.9 min on 16 vCPUs (AMD EPYC).", "Together these used 4.4 vCPU-hours."]}}